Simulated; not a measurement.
{"formula": "Ti3Ir", "space_group": "Pm-3n", "property": "relaxed structure and ground state", "method": {"name": "PBE", "program": "dft", "in_general": "The crystal is relaxed with density functional theory in a plane-wave PAW code, using PBE, a GGA functional, with spin. DFT starts from a learned potential's guess (PET-MAD or PET-OMat) where that lies near the starting structure, and from the starting structure too where the guess goes far. A few collinear magnetic orders are tried wherever a moment survives, and the relaxation keeps the starting symmetry unless such an order lowers it. All this is at 0 K, for perfectly ordered crystals, without zero-point energy, spin–orbit coupling, a Hubbard U or long-range dispersion forces."}, "values": {"volume_Å3_per_atom": 15.77, "density_g_per_cm3": 8.84, "formation_energy_eV_per_atom": -0.572, "band_gap_eV": 0.0, "magnetic_order": "none"}, "structure": {"cell": {"a": 5.016}, "sites": [["Ti", "6c", 0.25, 0, 0.5], ["Ir", "2a", 0, 0, 0]], "relaxed_in": "PBE", "starting_structure": "a measured one from the Crystallography Open Database", "before_relaxation": {"space_group": "Pm-3n", "cell": {"a": 5.009}, "sites": [["Ti", "6c", 0.25, 0, 0.5], ["Ir", "2a", 0, 0, 0]]}}, "measured": ["Measured at an unlisted temperature: a = 5.009 Å (Eremenko et al., Soviet Powder Metallurgy and Metal Ceramics 5, 487, 1966; COD 1537950). The relaxed volume is 0.4% larger."], "notes_on_the_results": {"notes": ["Relaxed Ti₃Ir: space group Pm-3n, 8 atoms in the primitive cell, 15.77 Å³ per atom, 8.84 g/cm³", "Neighbours: Ti has 10 Ti (2 at 2.51 and 8 at 3.07 Å) and 4 Ir at 2.80 Å. Ir has 12 Ti at 2.80 Å [icosahedron].", "Formation energy: −0.572 eV per atom, from hcp Ti (space group P6_3/mmc) and fcc Ir (space group Fm-3m).", "Magnetism: no moments. No lower state came from starting with parallel or opposed spins.", "Band gap (PBE): none, so it is a metal. The density of states at the Fermi level, averaged over about 0.1 eV, is 1.53 per eV per atom."]}, "run_times": {"this_calculation": ["PBE single point, 16 runs: from 3 s (8 atoms, 256 k-points, light settings) to 26 s (16 atoms, 128 k-points, spin-polarised, light settings) on 4 vCPUs (AMD EPYC), summing to 2.3 min.", "PBE relaxation (8 atoms, 500 k-points, 5 steps): 6 s on 4 vCPUs (AMD EPYC).", "PBE single point with band energies (8 atoms, 500 k-points, bands at 100 k-points): 7 s on 4 vCPUs (AMD EPYC).", "Together these used 10 vCPU-minutes."]}}